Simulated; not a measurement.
{"formula": "BaCu2Si2O7", "space_group": "Pnma", "property": "surface energy and band edges", "of": {"face": "(0 1 1)", "termination": "O, with O at 0.22 Å and Si at 1.01 Å beneath it as cut"}, "method": {"name": "r²SCAN on a slab, with HSE06 for the band edges that are marked so", "program": "dft", "known_error": "Magnets with a gap are untested, and on ten faces of other crystals ionisation energies were on average 0.8 eV too low in r²SCAN and 0.4 eV off in HSE06, and up to 1.7 and 1.1 too low."}, "notes": ["The slab was started in the crystal's magnetic order, and no other was tried at the face.", "The band edges are the crystal's own, and leave out the face's states in the gap.", "The moments are sizes, for each element's outermost atoms, however deep those lie. Each is within a sphere whose radius is about 0.4 of its atom's shortest bond, so a change in that bond at the face changes the value by that alone.", "The cut isn't flat, but goes round some atoms.", "The slab's atoms weren't shaken in DFT, so any distortion that orders the orbitals at the face may have been missed. In our tests with a U on six faces whose ions have a choice of orbitals, shaking lowered two surface energies, by 12 and 23%.", "The slab is bare and stoichiometric. A learned potential (PET-OMat) chose its cut and starting positions, from which r²SCAN relaxed it, with its middle held. A reconstruction may have been missed.", "The remaining notes are on the crystal's structure and ground state.", "r²SCAN can choose the wrong magnetic order, or give one to a crystal that really has none."], "caution": "The crystal's structure or ground state is in some doubt; see the notes after the results.", "structure": {"cell": {"a": 6.854, "b": 13.147, "c": 6.939}, "sites": [["Ba", "4c", 0.0108, 0.25, 0.0393], ["Cu", "8d", 0.2241, 0.5037, 0.7882], ["Si", "8d", 0.0002, 0.634, 0.4774], ["O", "4c", 0.4044, 0.25, 0.9894], ["O", "8d", 0.0729, 0.1162, 0.7412], ["O", "8d", 0.1695, 0.1332, 0.3596], ["O", "8d", 0.1818, 0.5575, 0.5294]], "relaxed_in": "r²SCAN", "starting_structure": "a measured one from the Crystallography Open Database", "slab": {"atoms": 144, "thickness_A": 18.4, "surface_cell": {"a": 6.85, "b": 14.87, "gamma": 90.0}}}, "values": {"surface_energy_J_per_m2": 0.92, "ionisation_energy_eV": 6.36, "electron_affinity_eV": 4.55, "ionisation_energy_hse06_eV": 7.54, "electron_affinity_hse06_eV": 3.3, "gap_at_face_eV": 1.15, "empty_surface_states_below_conduction_bottom_eV": 0.66, "tensile_surface_stress_averaged_over_directions_N_per_m": 0.8, "outer_atoms_move_out_from_slab_middle_A": {"O": -0.36}, "moment_within_spheres_of_topmost_atoms_μB": {"Cu": 0.6}, "their_moment_within_spheres_in_the_crystal_μB": {"Cu": 0.65}}, "ground_state": {"method": "r²SCAN", "program": "dft", "energy_above_hull_meV_per_atom": 6, "magnetic_order": "antiferromagnetic"}, "notes_on_the_results": {"notes": ["The cut breaks 7.9 Ba–O (2.91 Å) and 7.9 Cu–O (1.92 to 1.95 Å) bonds per nm², for the two new faces together.", "The remaining notes are on the crystal's structure and ground state.", "Without a U, the gap in r²SCAN of a compound with moments on an open d shell can be several times too narrow."]}, "run_times": {"this_property": ["The learned potential PET-OMat, first guess at the structure, which DFT may not use (48 atoms): 11 s on 4 vCPUs (Intel Xeon).", "The learned potential PET-OMat, screening and relaxations of candidate slabs, 4 runs: from 4.4 min (at most 96 atoms, 1 face) to 19 min (at most 200 atoms, 7 faces) on 16 vCPUs (AMD EPYC), summing to 37 min.", "r²SCAN relaxation in a fixed cell, 10 runs (spin-polarised, cell with vacuum): from 2.3 min (96 atoms, 6 k-points, 6 steps) to 8.6 min (144 atoms, 8 k-points, 7 steps) on 16 vCPUs (AMD EPYC), summing to 51 min.", "r²SCAN single point, 19 runs (spin-polarised): from 23 s (96 atoms, 2 k-points, cell with vacuum) to 6.8 min (144 atoms, 15 k-points, cell with vacuum) on 16 vCPUs (AMD EPYC), summing to 41 min.", "r²SCAN single point with band energies, 6 runs (spin-polarised): from 29 s (48 atoms, 18 k-points, bands at 1 k-point) to 11 min (144 atoms, 15 k-points, bands at 14 k-points, cell with vacuum) on 16 vCPUs (AMD EPYC), summing to 48 min.", "HSE06 single point with band energies (48 atoms, 18 k-points, bands at 4 k-points, spin-polarised): 2.3 min on 32 vCPUs (AMD EPYC).", "HSE06 single point, 4 runs (96 atoms, spin-polarised, cell with vacuum): from 3.0 min (2 k-points) to 21 min (6 k-points) on 16 vCPUs (AMD EPYC), summing to 32 min.", "Together these used 57 vCPU-hours.", "These runs were for 5 cuts of its faces together."]}}